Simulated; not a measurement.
{"formula": "Si2BAs", "space_group": "I-42d", "property": "lattice thermal conductivity", "of": {"temperature_K": 600}, "method": {"name": "the phonons' Boltzmann equation with three-phonon, four-phonon and isotope scattering, and wave-like tunnelling between branches, on forces from r²SCAN", "program": "The DFT code, phono3py 4.13 and FourPhonon 1.3, with our own scripts for the force constants", "known_error": "In our test of r²SCAN near 300 K on 44 crystals that are bonded in three dimensions, it lay typically 13% above single crystals' measured values and 50% above polycrystals', and one in ten was off by a factor of 2."}, "notes": ["The crystal is taken as perfectly ordered, and any mixing of its elements on one kind of site, as in a solid solution, would usually lower the conductivity, and greatly if their masses differ widely.", "The conductivity is a mean over directions, for the perfect lattice as it is at 0 K, whether or not that survives to this temperature.", "The force constants were fitted to the forces in 140 randomly displaced supercells, without the long-range forces of Born charges, for which the crystal's gap in r²SCAN is too narrow.", "The strongest bonds set the cubic forces' share, which says little of a loosely held atom.", "The carriers' medians are weighted by the heat that each mode carries, and that of the free path needn't be the product of the other two. These medians follow whichever modes still carry the heat, so more scattering can raise them.", "Branches are counted from the lowest at each wavevector.", "The phonons' mesh has 1,210 wavevectors, and a listed mode's share of the heat is that of all its equivalent wavevectors together. The modes nearest Γ also stand for the longer waves that the mesh misses, so their shares, and those of the lowest frequencies, depend on the mesh.", "Tunnelling between branches is in the conductivity, and is left out of the shares of the heat and of the medians.", "The grains' walls are taken to scatter every phonon. The values by axis within one grain have the bulk crystal's tunnelling.", "Wavevectors q are in the reciprocal axes of the conventional cell."], "caution": "The crystal's structure or ground state is in some doubt; see the notes after the results.", "values": {"conductivity_W_per_m_K": 37, "conductivity_by_axis_W_per_m_K": {"a": 37, "b": 37, "c": 36}, "isotopically_pure_conductivity_W_per_m_K": 37, "conductivity_in_100_nm_grains_W_per_m_K": 15, "conductivity_by_axis_within_one_100_nm_grain_W_per_m_K": {"a": 15, "b": 15, "c": 13}, "frequency_below_which_heat_is_carried_in_100_nm_grains_cm-1": {"50%": 124, "90%": 257}, "percent_of_heat_by_the_lowest_three_branches_in_100_nm_grains": 69, "lattice_thermal_diffusivity_mm2_per_s": 16, "isochoric_heat_capacity_MJ_per_m3_K": 2.34, "heat_carriers": {"median_free_path_nm": 160, "median_speed_km_per_s": 4.2, "median_lifetime_ps": 31, "percent_of_heat_capacity_that_carries_half_the_heat": 1.2}, "frequency_below_which_heat_is_carried_cm-1": {"50%": 94, "90%": 164}, "percent_of_heat_by_frequency_cm-1": {"0 to 50": 26, "50 to 75": 13, "75 to 100": 16, "100 to 125": 20, "125 to 150": 12, "150 to 175": 7, "175 to 200": 1, "200 to 225": 0, "225 to 250": 1, "over 250": 5}, "percent_of_heat_by_branch": {"1": 37, "2": 22, "3": 26, "4": 3, "5": 4, "6": 3, "7 to 24": 6}, "modes_that_carry_the_most_heat": [{"branch": 3, "at": "q = (1/11, 0, 0)", "equivalent_wavevectors": 4, "frequency_cm-1": 45, "speed_km_per_s": 7.5, "lifetime_ps": 260, "percent_of_heat": 7.5}, {"branch": 1, "at": "q = (1/11, 0, 1/5)", "equivalent_wavevectors": 8, "frequency_cm-1": 39, "speed_km_per_s": 4.2, "lifetime_ps": 400, "percent_of_heat": 6.9}, {"branch": 3, "at": "q = (0, 0, 1/5)", "equivalent_wavevectors": 2, "frequency_cm-1": 48, "speed_km_per_s": 7.2, "lifetime_ps": 230, "percent_of_heat": 3.4}, {"branch": 1, "at": "q = (1/11, 1/11, 0)", "equivalent_wavevectors": 4, "frequency_cm-1": 37, "speed_km_per_s": 4.3, "lifetime_ps": 370, "percent_of_heat": 3.0}, {"branch": 3, "at": "q = (1/11, 0, 1/5)", "equivalent_wavevectors": 8, "frequency_cm-1": 71, "speed_km_per_s": 7.5, "lifetime_ps": 28, "percent_of_heat": 1.5}, {"branch": 3, "at": "q = (1/11, 1/11, 1/5)", "equivalent_wavevectors": 8, "frequency_cm-1": 89, "speed_km_per_s": 7.7, "lifetime_ps": 29, "percent_of_heat": 1.4}, {"branch": 1, "at": "q = (2/11, 1/11, 1/5)", "equivalent_wavevectors": 16, "frequency_cm-1": 68, "speed_km_per_s": 4.4, "lifetime_ps": 54, "percent_of_heat": 1.4}, {"branch": 3, "at": "q = (2/11, 1/11, 1/5)", "equivalent_wavevectors": 16, "frequency_cm-1": 117, "speed_km_per_s": 6.6, "lifetime_ps": 23, "percent_of_heat": 1.4}], "heat_capacity_weighted_anharmonic_linewidth_percent_of_frequency": 0.51, "cubic_forces_at_classical_thermal_displacements_percent_of_harmonic": 18, "four_phonon_percent_of_heat_carrying_phonons_scattering": 10, "tunnelling_percent_of_conductivity": 1}, "structure": {"cell": {"a": 5.085, "c": 10.043}, "sites": [["Si", "8d", 0.188, 0.25, 0.125], ["B", "4a", 0, 0, 0], ["As", "4b", 0, 0, 0.5]], "relaxed_in": "r²SCAN", "starting_structure": "a calculated one from the Alexandria database"}, "ground_state": {"method": "r²SCAN", "program": "dft", "energy_above_hull_meV_per_atom": 20, "magnetic_order": "none"}, "notes_on_the_results": {"notes": ["The conductivity would be 11% higher without four-phonon scattering, and unchanged in the relaxation-time approximation.", "Our own correction for the longest sound waves, which phono3py's mesh samples poorly, gives 12% of the conductivity.", "By the fitted force constants, the lowest optical mode at Γ is 158 cm⁻¹, moving the atoms mostly perpendicular to c, with 72% of its kinetic energy on As and 26% on Si; and the lowest mode of the waves that double the cell, at q = (1/2, 1/2, 0), is 124 cm⁻¹, with 68% of its kinetic energy on As and 28% on Si.", "A separate calculation of its harmonic spectrum, by frozen waves, found no imaginary mode at its own wavevectors.", "The remaining notes are on the crystal's structure and ground state.", "In r²SCAN, a gap as narrow as this crystal's is often half the real one, or less."]}, "run_times": {"this_property": ["Drawing of randomly displaced supercells: 2 s on 4 vCPUs (Intel Xeon).", "r²SCAN single point, 144 runs: from 7 s (24 atoms, 48 k-points) to 34 s (40 atoms, 72 k-points) on 16 vCPUs (AMD EPYC), summing to 36 min.", "phono3py and FourPhonon, phonon Boltzmann transport with three-phonon scattering and randomly sampled four-phonon processes, after a fit of force constants to given forces (8 atoms, 1,210 three-phonon q-points): 2.5 min on 16 vCPUs (Intel Xeon).", "Together these used 10 vCPU-hours."]}}